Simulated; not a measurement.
{"property": "XPS core-level shifts at a defect", "host": "monoclinic HfO₂", "formula": "HfO2", "space_group": "P2_1/c", "defect": "N on a site of O next to Si on a site of Hf", "symbol": "N_O–Si_Hf(+3)", "charge": 3, "series": ["Core-level shifts of N in monoclinic HfO₂", "Core-level shifts of Si in monoclinic HfO₂", "Core-level shifts of the host's atoms around a guest on a site of O next to Si on a site of Hf in monoclinic HfO₂"], "method": "Every value is calculated by DFT, and not measured, in the plane-wave PAW program VASP 6.6.1. The cell has 144 sites, on a lattice from r²SCAN in our DFT code, with one mean-value k-point, a cutoff of 410 eV and the PAW files Hf_sv_GW, N, O and Si_GW. The start is the lowest state of this charge in an earlier search of many sites, shapes and spins, in r²SCAN and HSE06. Its relaxation is in the meta-GGA r²SCAN, as a closed shell. That state's bonds, charges and core levels are used to choose at most three atoms, within 5.5 Å of the defect. On that structure, r²SCAN, the screened hybrid HSE06 and the GGA PBEsol give each one's binding energy as the difference of two total energies (ΔSCF), without and with a whole core hole. Its electron leaves the cell, the valence electrons relax, and the atoms and the other core electrons are held. The hole has no spin, and there is no spin–orbit coupling. Such an energy holds a constant of the PAW file, so only its shift is given, from a reference in the same supercell. Our own code aligns each cell with the perfect one by its far atoms' core levels, and takes out the potential of a charged defect's images, as Kumagai and Oba's point charges (Phys. Rev. B 89, 195205) in the crystal's calculated static permittivity. Bader charges are from critic2, with the smooth valence density summed in the whole density's basins, so they can differ from all-electron ones. The warm-ups start from neutral atoms' density, which in a charged cell draws a harmless warning from VASP's mixer (BRMIX).", "definitions": "A positive shift is to a higher binding energy. It's that between two peaks of one sample, with one Fermi level, in the limit of few defects. A defect that moves the Fermi level also moves all the peaks together, which isn't counted. A charged defect's own potential is counted, with no screening by free carriers or by a nearby defect of the other sign. The initial-state part is from the Kohn–Sham core level in the ground state, and the screening part is the rest, which is negative where the electrons screen the hole better than at the reference. The final state is the one that an SCF with a closed shell reached, and there are no satellites, widths or intensities. Few atoms lie beside a dilute defect, so a shift doesn't show that its peak could be seen. A small v is a vacancy.", "lab_check": "This method missed its lab check, whose mark was a mean miss of 25%. On 36 shifts of a host's atom with one or two known bonds changed, r²SCAN's mean miss was 0.63 eV, or 56% of the measured shifts' mean size (59% in HSE06 and 52% in PBEsol). Of the 34 that were measured at 0.3 eV or more, it gave 33 the right sign and 1 almost no shift, but it gave the smaller shift of Si–H in silicon the wrong sign. All are lines of O, C, Si, Ge or As, so no metal's line was checked, and none was measured at a lone defect in a bulk crystal. They are of the same bond at a surface, at an interface or in a film, where its strain, screening and charge differ. Our shift was too large in 13 of the 14 where our defect was charged (mostly O–H), and too small in 15 of the 22 where it was neutral. On 6 shifts between two forms of a guest, mostly in heavily doped or implanted samples, r²SCAN's mean miss was 2.55 eV (89%), with every sign right. Most of that miss is from two shifts in SiO₂ between forms of opposite charge, which it made about 2.5 times too large.", "known_error": "In our tests in r²SCAN, a cell about twice as large moved 35 shifts at 16 charged defects by a mean 0.02 eV (1.5% of their mean size) and at most 0.08, and 12 shifts at 6 neutral ones by a mean 0.04 eV (6%) and at most 0.15, at a deep defect in silicon. A cutoff of 600 eV with harder PAW files for the light elements moved 20 shifts by a mean 0.01 eV (0.7%). Like atoms' core levels in the perfect cells differ by up to 0.04 eV, and mostly by under 0.01, so a shift of under 0.1 eV means little. Searching 61 defects again, with three times the random moves, found a lower state at 7 of their 183 stable charges (4%).", "notes": ["In our tests on a few gas molecules, the frozen core of this PAW file for Si made Si 2p shifts about 10% larger than all-electron ΔSCF's in PySCF with bonds to F or Cl, and about 20% with bonds to O.", "In our tests on a few gas molecules, this PAW file for Hf, with its frozen core, made Hf 4f shifts from the HfO₂ molecule's line about 0.3 eV (19%) larger than all-electron ΔSCF's in PySCF."], "lines": [{"line": "N 1s", "atom": "N1", "which": "the defect's own N", "neighbours_in_r²SCAN": "2 O at 1.42 to 1.46 Å, 1 Si at 1.82 Å and 1 Hf at 2.55 Å", "Bader_charge_in_r²SCAN_e": -0.38, "against": "the line of N_O(-1) in the same crystal", "shift_eV": {"r²SCAN": 6.92, "HSE06": 7.0, "PBEsol": 6.61}, "agreement_between_methods": "The three methods agree on the sign. They span 0.39 eV, or 6% of their mean size.", "parts_in_r²SCAN_eV": {"initial_state": 6.26, "screening": 0.66}, "alignment_and_images_included_in_r²SCAN_eV": 0.67, "reference_sites_in_r²SCAN": [{"neighbours": "4 Hf at 2.10 to 2.17 Å and 4 O at 2.57 to 2.70 Å", "Bader_charge_e": -1.7}]}, {"line": "Si 2p", "atom": "Si2", "which": "the defect's own Si", "neighbours_in_r²SCAN": "4 O at 1.71 to 1.80 Å and 1 N at 1.82 Å", "Bader_charge_in_r²SCAN_e": 3.16, "against": "the line of Si_Hf(0) in the same crystal", "shift_eV": {"r²SCAN": 0.67, "HSE06": 0.68, "PBEsol": 0.64}, "agreement_between_methods": "The three methods agree on the sign. They span 0.04 eV, or 6% of their mean size.", "parts_in_r²SCAN_eV": {"initial_state": 0.87, "screening": -0.2}, "alignment_and_images_included_in_r²SCAN_eV": 0.55, "reference_sites_in_r²SCAN": [{"neighbours": "4 O at 1.64 to 1.73 Å", "Bader_charge_e": 3.15}]}, {"line": "Hf 4f", "atom": "Hf9", "which": "the Hf whose bonds the defect changes most, or one of several such, which is on or near a site of its own, 2.2 Å from the nearest part of the defect", "neighbours_in_r²SCAN": "6 O at 2.02 to 2.20 Å and 1 N at 2.55 Å", "Bader_charge_in_r²SCAN_e": 2.62, "against": "the line of Hf in the perfect crystal", "shift_eV": {"r²SCAN": 0.75, "HSE06": 0.81, "PBEsol": 0.71}, "agreement_between_methods": "The three methods agree on the sign. They span 0.10 eV, or 13% of their mean size.", "parts_in_r²SCAN_eV": {"initial_state": 0.79, "screening": -0.04}, "alignment_and_images_included_in_r²SCAN_eV": 0.47, "reference_sites_in_r²SCAN": [{"neighbours": "7 O at 2.04 to 2.25 Å", "Bader_charge_e": 2.65}]}], "structure_in_r²SCAN": {"shape": "One N lies between the sites, with 2 O at 1.42 to 1.46 Å, 1 Si at 1.82 Å and 1 Hf at 2.55 Å. One Si lies 0.75 Å from a 7-fold site of Hf, with 4 O at 1.71 to 1.80 Å and 1 N at 1.82 Å. A 3-fold site of O is empty, 1.57 Å from the N and 2.66 Å from the Si. Those two atoms are 1.82 Å apart. The empty site of O is of kind 2 of 2, which has 3 Hf at 2.04 to 2.14 Å in the perfect crystal.", "largest_force_eV_per_Å": 0.03, "triplet_above_the_closed_shell_at_this_structure_and_k_point_eV": 4.52, "nearest_and_most_shifted_atoms": {"columns": "atom, x, y and z (Å from the defect's middle), Bader charge (e), and initial-state shift (eV; Hf 4f, N 1s, O 1s and Si 2p) from its own site in the perfect crystal, or for one of the defect's own atoms from its reference", "rows": ["N1 -0.323 0.611 -0.143 -0.38 +6.26", "Si2 1.390 0.164 0.260 +3.16 +0.87", "O3 -0.658 1.673 0.734 -0.87 +2.28", "O4 -0.243 1.151 -1.496 -0.88 +2.63", "O5 1.417 -1.064 1.454 -1.48 +1.04", "O6 2.221 1.317 -0.737 -1.48 +1.05", "O7 1.703 -1.087 -0.952 -1.48 +0.93", "O8 1.751 1.263 1.645 -1.47 +1.09", "Hf9 -1.864 -0.049 -2.069 +2.62 +0.79", "O10 -3.107 -1.242 -0.923 -1.36 +1.04", "Hf11 -2.353 -2.437 0.690 +2.63 +0.72", "O12 -1.421 -1.499 2.313 -1.30 +0.70", "O13 -0.606 -1.530 -2.629 -1.30 +0.74", "O14 -0.503 -3.260 0.781 -1.30 +0.69", "O15 -2.918 1.437 -0.830 -1.34 +0.55", "O16 4.056 -0.785 -0.125 -1.30 +0.58", "O17 -3.323 -3.829 1.818 -1.32 +0.86"]}, "references": {"N_O(-1)": "One N lies on a 4-fold site of O, with 4 Hf at 2.10 to 2.17 Å and 4 O at 2.57 to 2.70 Å. The site of O that holds N is of kind 1 of 2, which has 4 Hf at 2.14 to 2.25 Å in the perfect crystal.", "Si_Hf(0)": "One Si lies 0.52 Å from a 7-fold site of Hf, with 4 O at 1.64 to 1.73 Å."}, "primitive_cell_Å": ["5.1136 0.0000 -0.0068", "0.0000 5.1816 0.0000", "-0.8647 0.0000 5.2237"], "supercell_matrix": [[-1, 2, -1], [1, 2, 1], [2, -1, -1]], "nearest_image_Å": 12.4}, "run_times": ["r²SCAN relaxation in VASP, with core levels and a triplet's single point, 3 runs (144 atoms): 472 to 924 s each on 16 vCPUs (AMD EPYC, Intel Xeon).", "r²SCAN relaxation of the perfect cell in VASP, with core levels and Bader charges (144 atoms): 341 s on 16 vCPUs (AMD EPYC).", "r²SCAN single point in VASP, and its Bader charges in critic2, 4 runs (144 atoms): 196 to 274 s each on 16 vCPUs (AMD EPYC, Intel Xeon).", "r²SCAN single points without a core hole and with each, in VASP, from a semilocal warm-up, 5 runs (144 atoms): 379 to 960 s each on 16 vCPUs (AMD EPYC).", "HSE06 single point without a core hole, in VASP, from a semilocal warm-up, 4 runs (144 atoms): 1,096 to 2,164 s each on 16 vCPUs (AMD EPYC, Intel Xeon).", "HSE06 single point with a core hole, in VASP, from a semilocal warm-up, 8 runs (144 atoms): 1,254 to 2,163 s each on 16 vCPUs (AMD EPYC, Intel Xeon).", "PBEsol single points without a core hole and with each, in VASP, from a semilocal warm-up, 5 runs (144 atoms): 199 to 699 s each on 16 vCPUs (AMD EPYC).", "PBEsol single point without a core hole, in VASP, from a semilocal warm-up (144 atoms): 222 s on 16 vCPUs (AMD EPYC)."]}